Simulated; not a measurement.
{"formula": "NaCoS2", "space_group": "P-3m1", "property": "band gap", "method": {"name": "HSE06, without phonons or spin–orbit coupling, but for the values that name the coupling", "program": "dft", "known_error": "In our tests on eight compounds of Cr, Fe, Co or Ni without moments, HSE06's gap was always wider than the measured one, by 0.5 to 2.3 eV, about as much as it lay above plain r²SCAN's."}, "notes": ["If this gap lies between the filled and the empty d levels of Co, HSE06 may overstate it, since in pyrite it sets such levels over 1 eV farther apart than GW does (Zhang and Jiang, 2021, Front. Chem. 9, 747972).", "HSE06's band edges were sought on its k-mesh, at points where the ground state's bands lie at or near their edges, and where its own levels pointed to a narrower gap. So a place that symmetry doesn't fix is usually taken from those bands, and is only rough.", "Coordinates of k are in the reciprocal axes of the conventional cell."], "values": {"band_gap_eV": 2.03, "gap_type": "indirect", "valence_top_at": "Γ", "conduction_bottom_at": "near k = (0.26, 0.01, 0.33)", "least_direct_gap_eV": 2.6, "least_direct_gap_at": "near k = (0.22, 0, 0.22)", "band_gap_with_spin_orbit_eV": 2.02}, "structure": {"cell": {"a": 3.425, "c": 6.354}, "sites": [["Na", "1a", 0, 0, 0], ["Co", "1b", 0, 0, 0.5], ["S", "2d", "1/3", "2/3", 0.3179]], "relaxed_in": "r²SCAN", "starting_structure": "a calculated one, made by putting other elements into a structure from the Materials Project or the Crystallography Open Database and relaxing it with the learned potential PET-OMat"}, "ground_state": {"method": "r²SCAN", "program": "dft", "energy_above_hull_meV_per_atom": 0, "band_gap_eV": 1.24, "magnetic_order": "none"}, "notes_on_the_results": {"notes": ["The gap with spin–orbit coupling is HSE06's, less the 0.01 eV that the coupling takes from the gap in r²SCAN on this structure."]}, "run_times": {"this_property": ["HSE06 single point with band energies (4 atoms, 243 k-points, bands at 7 k-points): 18 s on 16 vCPUs (Intel Xeon).", "r²SCAN+SOC single point with band energies (4 atoms, 196 k-points, with a search for the band edges over many further k-points): 7 s on 4 vCPUs (AMD EPYC).", "Together these used 5.3 vCPU-minutes.", "Of these, the runs added for a study of the band edges with spin–orbit coupling (methods run: r²SCAN+SOC) used 28 vCPU-seconds.", "A calculation may also rest on runs that weren't added for it."]}}